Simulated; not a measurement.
{"formula": "SrCa2Cu2Ge2", "space_group": "R-3m", "property": "optical response and colour of a metal", "method": {"name": "r²SCAN", "program": "dft", "known_error": "In our tests on 21 metals, its reflectance near 633 nm missed the measured one by 4 percentage points in the median, but by 19 to 28 in copper, TiN and AuAl₂, and in an earlier test by 38 in VN."}, "notes": ["The spectrum is that of independent particles, without local fields or spin–orbit coupling. The free electrons' damping isn't calculated, but taken as 0.1 eV. The transitions between bands are smeared by 0.1 eV, and their lifetimes, which would smooth peaks and dips, are left out.", "A reflectance is a flat surface's at normal incidence, and the colour is that of its mirror reflection in daylight. They and ε are means over polarisations. The film is free-standing and has that mean ε, and the sunlight is AM1.5G. The sphere is far smaller than the wavelength, and a value for a range is a mean over photon energy.", "r²SCAN puts the filled d bands of Cu too high, so any transitions from them begin too low, in a true metal by some tenths of an eV.", "The lowest plasmon is taken as the first energy at which ε₁ rises through zero with an ε₂ under 2, or under 5 if that zero is sharp. The strongest peak of energy loss can lie far higher. Over 8 eV ε₁ often grazes zero, so the plasmon can be many eV wide, and another zero could have counted. Its energy hasn't been tested against measurement."], "values": {"unscreened_plasma_energy_of_free_electrons_eV": 2.11, "least_unscreened_plasma_energy_over_polarisations_eV": 1.77, "polarisation_of_plasmon_and_onset": "across c", "lowest_plasmon_eV": 12.38, "interband_onset_eV": null, "reflectance_percent": {"450 nm": 55, "550 nm": 54, "633 nm": 47, "650 nm": 45}, "permittivity_at_633_nm": {"ε1": 24, "ε2": 12}, "interband_ε2": {"0.5 eV": 8.4, "0.75 eV": 4.2, "1 eV": 9.2, "1.25 eV": 7.0, "1.5 eV": 4.6, "2 eV": 16, "3 eV": 11, "5 eV": 5.4}, "colour_CIELAB": {"L*": 78, "a*": -3, "b*": -1, "C*": 3}, "sunlight_absorbed_by_an_opaque_piece_percent": 58, "daylight_through_a_10_nm_film_percent": 18, "width_of_hyperbolic_range_eV": 0.0, "absorption_of_a_small_sphere_in_water_um2_per_um3": {"400 to 700 nm": 13, "700 to 1350 nm": 3.6}, "mean_interband_ε2_from_800_to_2500_nm": 6.6}, "structure": {"cell": {"a": 4.431, "c": 29.014}, "sites": [["Sr", "3a", 0, 0, 0], ["Ca", "6c", 0, 0, 0.1254], ["Cu", "6c", 0, 0, 0.4083], ["Ge", "6c", 0, 0, 0.2559]], "relaxed_in": "r²SCAN", "starting_structure": "a calculated one from the Alexandria database"}, "ground_state": {"method": "r²SCAN", "program": "dft", "energy_above_hull_meV_per_atom": 60, "magnetic_order": "none"}, "notes_on_the_results": {"notes": ["The free electrons' plasma energy is 2.11 eV (2.3 across c and 1.8 along c). The plasmon is given for light polarised across c, where the crystal conducts best. That polarisation's ε₁ first rises through zero at 0.65 eV, but with an ε₂ of 8.9 that is too damped to count as a plasmon. The lowest zero that is sharp, or has little loss, is the plasmon at 12.38 eV. By axis, the lowest plasmons are: none under 8 eV (a zero at 0.65 eV is too damped) across c and 0.48 eV along c.", "Up to 8 eV, the mean ε₂ of the transitions between bands has local peaks of 9.0 at 1.0 eV and 28 at 2.2 eV. For light polarised across c, the ε₂ of the transitions between bands is already over 1 at 0.3 eV, the lowest energy that is looked at, so no onset is given. A clear window, in which it stays under 1 just above the plasmon, is looked for only where the plasmon lies under 5 eV.", "At 633 nm, depending on the polarisation, it reflects 49% across c and 44% along c, a contrast of 5 points.", "The absorption of a small sphere of it in water has no strong, clear peak between 0.5 and 5 eV, but rises to 87 μm² per μm³ by 5 eV. The sphere's plasmon needs ε₁ near −3.5 and a small ε₂.", "From 5.15 eV to 5.61 eV, ε₁ is negative for one polarisation and positive for another, and that is the widest of several such stretches. But to count as hyperbolic it has to be larger in size than ε₂ in both, and no such range is 0.05 eV wide. Within that stretch it comes nearest at 5.22 eV, where ε is −1.1 + 5.5i across c and 0.78 + 4.2i along c."]}, "run_times": {"this_property": ["r²SCAN single point with independent-particle optics (7 atoms, 432 k-points, 111 bands, k·p interpolation between the k-points): 69 s on 4 vCPUs (AMD EPYC)."]}}